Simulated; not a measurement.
{"material": "amorphous Hf₆₀Mg₂₃Ti₁₂Si₅ oxide", "nominal_atomic_percent": {"Hf": 21.66, "Mg": 8.3, "O": 63.9, "Si": 1.81, "Ti": 4.33}, "how_its_cells_were_made": "The learned potential PET-MAD-S 1.6 cooled 6 melts of about 99 atoms (starting temperature 3700 to 4300 K) at 82 to 94 K/ps, with its pressure corrected to DFT's, to 45% of their starting temperature, and then to 300 K in a few ps. VASP, in r²SCAN+rVV10 without spin, then relaxed each glass's atoms and volume at 0 K. Springs kept the hot anions from pairing. So fast a quench leaves more disorder than a real glass has, and the composition may really crystallise or unmix.", "cell": "Number 3 of 6. One cell's values scatter about the glass's.", "atoms_in_the_cell": {"Hf": 22, "Mg": 9, "O": 65, "Si": 1, "Ti": 5}, "structure": {"method": "A learned potential's quench, last relaxed in r²SCAN+rVV10 by our DFT code.", "cubic_cell_side_angstrom": 10.628, "positions_angstrom": {"Hf": [[3.94, 3.43, 0.65], [7.74, 3.98, 5.98], [1.96, 6.04, 6.09], [5.85, 1.3, 2.3], [5.16, 6.01, 5.74], [4.24, 1.13, 7.95], [6.88, 8.2, 3.26], [9.12, 2.82, 2.5], [6.09, 4.98, 2.71], [1.72, 8.89, 4.56], [8.54, 5.49, 0.39], [8.02, 0.28, 5.28], [5.34, 6.69, 0.07], [2.24, 1.11, 2.03], [4.77, 10.52, 4.82], [10.49, 9.71, 7.0], [10.08, 10.24, 2.8], [4.51, 9.77, 0.5], [9.01, 1.9, 7.87], [0.11, 6.42, 3.14], [8.17, 9.92, 0.25], [5.85, 4.02, 8.86]], "Mg": [[7.98, 7.05, 8.4], [2.4, 6.11, 9.31], [3.41, 6.8, 2.62], [0.01, 1.09, 10.41], [3.56, 3.01, 4.3], [10.54, 3.69, 5.01], [7.11, 1.93, 10.2], [10.3, 7.8, 10.47], [10.13, 4.68, 8.24]], "O": [[5.3, 6.81, 3.77], [8.39, 5.85, 6.73], [4.15, 1.29, 0.98], [4.36, 5.62, 9.36], [0.1, 1.5, 1.83], [1.55, 5.96, 1.76], [6.81, 6.71, 1.58], [0.8, 7.86, 6.2], [7.89, 3.46, 8.82], [9.09, 1.11, 3.78], [9.24, 8.13, 7.33], [10.62, 1.2, 6.63], [8.28, 8.26, 9.98], [7.69, 1.69, 1.56], [4.11, 7.93, 1.15], [1.66, 2.79, 4.97], [5.09, 3.21, 2.75], [7.6, 2.01, 6.32], [6.1, 7.4, 7.06], [8.5, 7.19, 4.17], [3.65, 8.98, 4.34], [0.7, 10.23, 8.97], [1.37, 0.02, 3.51], [3.41, 10.07, 9.12], [8.14, 9.44, 2.29], [9.75, 9.64, 5.03], [2.27, 1.81, 7.8], [1.67, 7.94, 9.73], [4.94, 10.0, 6.94], [5.29, 8.4, 9.56], [8.77, 0.92, 9.75], [9.63, 6.71, 1.46], [9.7, 6.08, 9.46], [3.52, 4.92, 5.33], [9.96, 3.91, 0.69], [9.62, 3.59, 6.74], [2.07, 6.84, 4.11], [5.45, 9.85, 2.44], [5.87, 4.55, 6.96], [1.85, 10.15, 6.18], [10.16, 9.81, 0.75], [1.86, 1.97, 10.62], [6.35, 1.11, 4.21], [0.34, 8.39, 3.1], [5.89, 3.41, 0.23], [6.93, 5.78, 9.67], [3.74, 1.09, 3.47], [3.88, 3.02, 9.18], [8.69, 3.58, 4.3], [0.12, 4.25, 3.05], [1.5, 5.06, 7.82], [2.32, 10.03, 0.7], [8.62, 10.58, 7.24], [6.44, 4.83, 4.64], [5.94, 1.88, 8.5], [3.53, 7.17, 6.91], [7.81, 4.34, 1.95], [3.97, 1.52, 5.97], [4.41, 5.35, 1.49], [6.27, 0.09, 0.13], [0.03, 5.71, 5.22], [2.16, 4.48, 10.44], [2.48, 3.19, 2.2], [0.04, 2.76, 8.94], [6.67, 9.35, 4.89]], "Si": [[1.95, 9.55, 9.76]], "Ti": [[1.05, 4.24, 1.41], [1.82, 3.04, 9.16], [9.38, 7.08, 5.83], [4.79, 8.36, 7.75], [1.73, 1.39, 6.1]]}}, "density": {"method": "The volume that VASP's r²SCAN+rVV10 gave after the learned potential's quench.", "known_error": "It was 4% from the measured density (root mean square) in 45 oxide glasses and dense films.", "g_per_cm3": 7.54}, "thermal_conductivity": {"method": "Calculated by the harmonic theory of Allen and Feldman, in r²SCAN+rVV10 without spin, by our plane-wave PAW DFT code. That relaxed the cell's atoms again at its volume, to 0.003 eV/Å, and found its force constants by perturbation theory, at 500 eV and Γ. They were interpolated to 4×4×4 wavevectors, with the long-ranged forces of the Born charges. A mode's diffusivity sums its couplings to the others by the heat flux, and we gave that sum's delta function a Gaussian's standard deviation of 1.2 meV, which is four spacings of the lower half of the modes. The modes have Bose–Einstein statistics, and the structure is frozen at every temperature. Anharmonicity, the long free paths of sound waves, any electrons' heat and a film's interfaces are left out.", "known_error": "It usually reads low, and it failed its check on films. For about 55 bulk oxide glasses at room temperature, it gave a median 0.8 of the measured value, and 0.65 to 1.1 for eight in ten. About a quarter of those were measured as diffusivities, which we multiplied by our own heat capacities. For 19 oxide and nitride films the median was 0.8 too, but that range was 0.5 to 1.6, and it predicted the changes between one laboratory's films no better than assuming none. In–Zn and In–Ga–Zn oxides read 0.45 to 0.75, and no oxide of Hf or Zr could be checked. Other temperatures are nearly unchecked, and the cold values can be much lower still, as Si₃N₄'s was at 100 K.", "at_300_k_w_per_m_k": 0.865, "along_x_y_and_z_at_300_k_w_per_m_k": [0.85, 0.887, 0.86], "by_temperature_w_per_m_k": {"100 K": 0.388, "150 K": 0.561, "200 K": 0.695, "250 K": 0.794, "300 K": 0.865, "400 K": 0.955, "500 K": 1.01, "600 K": 1.04}}, "dielectric_response": {"method": "Perturbation theory in r²SCAN+rVV10 by our DFT code, on a shifted 2×2×2 mesh, with the ions' part from the harmonic modes at Γ. One soft mode can dominate that part in a cell.", "known_error": "These weren't themselves checked against measurements. In 356 oxide cells both constants were a median 2% above those of a method in VASP, whose static constant erred by about 25% against measured oxides. That one was 1.6 to 1.8 times too high for five of nine films with much La or Zr, and only 0.4 to 0.6 of the four highest measured constants, those of Nb₂O₅, SrTa₂O₆, LaLuO₃ and a bismuth borate.", "electronic_dielectric_constant": 4.2, "static_dielectric_constant": 18.9, "mean_born_charges_e": {"Hf": 4.89, "Mg": 2.22, "O": -2.36, "Si": 3.38, "Ti": 4.51}}, "run_times": ["r²SCAN+rVV10 relaxation, perturbation theory with a field and Allen–Feldman sums in our DFT code (102 atoms): 523 s on 16 vCPUs (AMD EPYC)."]}